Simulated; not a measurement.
{"formula": "Ga3AlN4", "space_group": "P-43m", "property": "point defect", "of": {"defect": "N vacancy"}, "method": {"name": "HSE06 supercell at one k-point, with the atoms held where r²SCAN left them after a search in PBEsol, and corrected for its size", "program": "VASP 6.6.1, with our DFT code for the band gap and the permittivities, and pydefect 0.10.1 for the correction", "known_error": "Seven anion vacancies' levels were 0.5 eV from measured ones on average."}, "notes": ["The remaining notes are on the crystal's structure and ground state.", "The gap in r²SCAN is typically 20 to 30% too narrow, by our tests."], "caution": "Some of these results are doubtful; see the notes after them.", "values": {"host_band_gap_eV": 3.63, "stable_charges": [3, 2, 1, 0, -1], "transition_levels": [{"charges": "+3/+2", "above_valence_band_eV": 0.48, "below_conduction_band_eV": 3.15}, {"charges": "+2/+1", "above_valence_band_eV": 0.54, "below_conduction_band_eV": 3.09}, {"charges": "+1/0", "above_valence_band_eV": 3.32, "below_conduction_band_eV": 0.31}, {"charges": "0/-1", "above_valence_band_eV": 3.57, "below_conduction_band_eV": 0.06}]}, "structure": {"cell": {"a": 4.466}, "sites": [["Ga", "3c", 0, 0.5, 0.5], ["Al", "1a", 0, 0, 0], ["N", "4e", 0.2447, 0.2447, 0.2447]], "relaxed_in": "r²SCAN", "starting_structure": "a calculated one from the Open Quantum Materials Database"}, "ground_state": {"method": "r²SCAN", "program": "our DFT code", "energy_above_hull_meV_per_atom": 12, "magnetic_order": "none"}, "notes_on_the_results": {"notes": ["Charges from +3 to −3 were calculated, in a supercell of 72 atoms whose images lie 10.0 Å apart. There, at one mean-value k-point, away from Γ, VASP relaxed 19 defect structures with PBEsol, and then, with r²SCAN, the best at each charge that the defect held. A relaxation stops, often at its first step in the second functional, once it is predicted to gain under 4 meV more in the first or 8 meV in the second, and that gain is counted. One that runs out of steps may have up to 50 meV left. The size correction (after Kumagai and Oba) uses a static permittivity of 9.4.", "VASP then ran HSE06 on five of the defect's structures and on the perfect cell, with the atoms held. Those are the states that were stable in r²SCAN or might become so, and the hybrid hasn't tested any other charge. The valence-band top is the perfect cell's highest level, moved by r²SCAN's step from its k-point to the true top, and the gap of 3.6 eV is HSE06's by our DFT code.", "As the Fermi level rises through the gap, the defect's charge goes from +3 to +2, then +1, then 0, then −1. (+3/+2) lies 0.48 eV above the valence-band top and 3.15 eV below the conduction-band bottom. (+2/+1) lies 0.54 eV above the valence-band top and 3.09 eV below the conduction-band bottom. (+1/0) lies 3.32 eV above the valence-band top and 0.31 eV below the conduction-band bottom. (0/−1) lies 3.57 eV above the valence-band top and 0.06 eV below the conduction-band bottom.", "Counting from the valence-band top, the study from r²SCAN's energies, in the same gap, has (+3/+2) at 0.42 eV; (+2/+1) at 0.54 eV; (+1/0) at 3.20 eV; (0/−1) at 3.56 eV.", "At a charge of +3, its nearest Al (at first 1.89 Å away) moves about 0.45 Å outwards, and its 3 nearest Ga (at first 1.95 Å away) move about 0.4 Å outwards. At a charge of +2, with one unpaired electron and 43% of the atoms' spin on three Ga and two N, its nearest Al (at first 1.89 Å away) moves about 0.25 Å outwards, and its 3 nearest Ga (at first 1.95 Å away) move about 0.2 Å outwards. At a charge of +1, its nearest Al (at first 1.89 Å away) moves about 0.15 Å outwards, and its 3 nearest Ga (at first 1.95 Å away) move by under 0.05 Å on average. At a charge of 0, with one unpaired electron and 39% of the atoms' spin on two Ga, its nearest Al (at first 1.89 Å away) moves about 0.05 Å outwards, and its 3 nearest Ga (at first 1.95 Å away) move about 0.05 Å inwards. At a charge of −1, its nearest Al (at first 1.89 Å away) moves about 0.05 Å inwards, and its 3 nearest Ga (at first 1.95 Å away) move about 0.15 Å inwards.", "The charge +2 is stable by only 0.03 eV, which is within this method's error, so it may not be stable at all. The level (0/−1) lies so near the conduction-band bottom that the charge −1 may not be stable. HSE06 often makes so wide a gap too narrow, by a few tenths of an eV or, in the widest, by over 2 eV, so levels may lie further from one edge or both than is given, and one just inside the true gap may be missed.", "The remaining notes are on the crystal's structure and ground state.", "Another structure of this formula, one from the Materials Project in space group Pm, lies 8 meV per atom below the crystal."]}, "run_times": {"this_property": ["Our DFT code, r²SCAN single point (8 atoms, 5×5×5 k-mesh): 5 s on 4 vCPUs (AMD EPYC).", "Our DFT code, HSE06 single point (8 atoms, 5×5×5 k-mesh): 6 s on 16 vCPUs (AMD EPYC).", "Our DFT code, r²SCAN single point with band energies (8 atoms, 256 k-points, bands at 4 k-points): 6 s on 4 vCPUs (AMD EPYC).", "Our DFT code, r²SCAN DFPT Γ-point phonons, permittivity and Born charges with their ground state (8 atoms, 256 k-points, further k-points of its own for the field's response): 11 s on 16 vCPUs (AMD EPYC).", "pydefect, finite-size charge corrections, 26 runs: 2 to 3 s each on 4 vCPUs, summing to 62 s.", "Its runs, timed or not, include those on the perfect crystal, and the semilocal search for the defect's structures."]}}